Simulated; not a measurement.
{"series": "A film of polar (Pca2₁) Hf₀.₅Zr₀.₅O₂, at the polar bulk's lattice, between Re(0001) electrodes", "what_changes": "the film's orientation", "about": "These values are gathered from the members' own records, and the series may have further members that aren't given here. A pair of members is compared in the methods that have both. The methods disagree on it if two put it in opposite orders, each by more than any stated margin, and it's otherwise too close to tell if one is within that margin. Signs are counted likewise. A percentage is null where the mean size is within the margin. Agreement between methods doesn't show that they're right.", "quantities": [{"quantity": "the electron barrier at the top electrode, with the polarisation pointing towards it, with HSE06's band edges, in eV", "methods_and_checks": ["Each is a shorted, periodic stack at 0 K, relaxed in r²SCAN+rVV10 in VASP from one domain, with interfaces that the learned potential PET-MAD proposed. The other methods are single points on that structure. The electrodes are strained onto the film, by amounts and in cells that can differ between members. An alloy is one ordered arrangement. A stack with an electrode of pure Fe, Co or Ni has collinear spin, and any other has no spin, even if it's magnetic. A barrier is the distance from the Fermi level to the film's band edge, extrapolated to its outermost cations along the straight line of the electrostatic potential at its middle's atoms, whose slope is the field. In a polar (001) fluorite that line is fitted with a tail from each face, which falls to 31% a plane, so its field is the one that the middle would have without the faces' distortions. The values with HSE06's edges are r²SCAN+rVV10's, moved by HSE06's shift of the edge in the film's bulk, so for one bulk their changes are r²SCAN+rVV10's own. These ideal interfaces miss our marks against measured ones, which are rough, oxidised and full of defects. Our 52 barriers with HSE06's edges are a mean of 0.6 eV (28%) off, counting three that we couldn't calculate as wholly wrong, and their changes between electrodes 0.47 eV (94%), with 71% of signs right. In GaN the Fermi level always came out too near the valence band, by up to 1.2 eV. In our own tests, HSE06 in the whole stack differed from its edges alone by a mean of 0.15 eV, and by up to 0.7 (25%). An electrode twice as thick moved two stacks' barriers by up to 0.07 eV (3%), and Quantum ESPRESSO matched VASP's PBEsol barriers to a mean of 0.01 eV (under 1%). Faces of nearly the same energy can have very different barriers, and the search can miss a lower one. Between HfO₂, Hf₀.₅Zr₀.₅O₂ and ZrO₂ on one electrode, beyond the usual shift between those films, 30% of the barriers differed by over 0.25 eV (14% of their mean), and the worst by 2.5 eV, which can reverse the change on switching. So such a difference may come from the face that was found, and not from the film or electrode."], "members": [{"member": "(001), 8 cation planes thick", "note": "Its cell has 26 Å², with an electrode strained by up to 5%.", "HSE06's edges on r²SCAN+rVV10's line-up": 2.89}, {"member": "(111), 6 cation planes thick", "note": "Its cell has 45 Å², with an electrode strained by up to 2%.", "HSE06's edges on r²SCAN+rVV10's line-up": 2.22}]}, {"quantity": "the electron barrier at the top electrode, with the polarisation pointing towards it, in eV", "methods_and_checks": ["Each is a shorted, periodic stack at 0 K, relaxed in r²SCAN+rVV10 in VASP from one domain, with interfaces that the learned potential PET-MAD proposed. The other methods are single points on that structure. The electrodes are strained onto the film, by amounts and in cells that can differ between members. An alloy is one ordered arrangement. A stack with an electrode of pure Fe, Co or Ni has collinear spin, and any other has no spin, even if it's magnetic. A barrier is the distance from the Fermi level to the film's band edge, extrapolated to its outermost cations along the straight line of the electrostatic potential at its middle's atoms, whose slope is the field. In a polar (001) fluorite that line is fitted with a tail from each face, which falls to 31% a plane, so its field is the one that the middle would have without the faces' distortions. These ideal interfaces miss our marks against measured ones, which are rough, oxidised and full of defects. Our 52 barriers with HSE06's edges are a mean of 0.6 eV (28%) off, counting three that we couldn't calculate as wholly wrong, and their changes between electrodes 0.47 eV (94%), with 71% of signs right. In GaN the Fermi level always came out too near the valence band, by up to 1.2 eV. In our own tests, HSE06 in the whole stack differed from its edges alone by a mean of 0.15 eV, and by up to 0.7 (25%). An electrode twice as thick moved two stacks' barriers by up to 0.07 eV (3%), and Quantum ESPRESSO matched VASP's PBEsol barriers to a mean of 0.01 eV (under 1%). Faces of nearly the same energy can have very different barriers, and the search can miss a lower one. Between HfO₂, Hf₀.₅Zr₀.₅O₂ and ZrO₂ on one electrode, beyond the usual shift between those films, 30% of the barriers differed by over 0.25 eV (14% of their mean), and the worst by 2.5 eV, which can reverse the change on switching. So such a difference may come from the face that was found, and not from the film or electrode."], "members": [{"member": "(001), 8 cation planes thick", "note": "Its cell has 26 Å², with an electrode strained by up to 5%.", "r²SCAN+rVV10": 2.47, "PBEsol": 2.17, "LDA": 2.1, "RPBE": 2.25, "TASK": 2.85}, {"member": "(111), 6 cation planes thick", "note": "Its cell has 45 Å², with an electrode strained by up to 2%.", "r²SCAN+rVV10": 1.8, "PBEsol": 1.55, "LDA": 1.49, "RPBE": 1.61, "TASK": 2.13}], "agreement": {"margin": 0.05, "all methods": {"on_each_member's_sign": {"agree": 2, "disagree": 0}, "on_each_pair's_order": {"disagree": 0}}, "PBEsol against r²SCAN+rVV10": {"on_each_member's_sign": {"agree": 2, "disagree": 0}, "on_each_pair's_order": {"disagree": 0}, "mean_difference": -0.275, "mean_absolute_difference_as_percent_of_the_mean_size": 12.9, "mean_absolute_difference_in_changes_between_members_as_percent_of_their_mean_size": 7.5}, "LDA against r²SCAN+rVV10": {"on_each_member's_sign": {"agree": 2, "disagree": 0}, "on_each_pair's_order": {"disagree": 0}, "mean_difference": -0.34, "mean_absolute_difference_as_percent_of_the_mean_size": 15.9, "mean_absolute_difference_in_changes_between_members_as_percent_of_their_mean_size": 9.0}, "RPBE against r²SCAN+rVV10": {"on_each_member's_sign": {"agree": 2, "disagree": 0}, "on_each_pair's_order": {"disagree": 0}, "mean_difference": -0.205, "mean_absolute_difference_as_percent_of_the_mean_size": 9.6, "mean_absolute_difference_in_changes_between_members_as_percent_of_their_mean_size": 4.5}, "TASK against r²SCAN+rVV10": {"on_each_member's_sign": {"agree": 2, "disagree": 0}, "on_each_pair's_order": {"disagree": 0}, "mean_difference": 0.355, "mean_absolute_difference_as_percent_of_the_mean_size": 16.6, "mean_absolute_difference_in_changes_between_members_as_percent_of_their_mean_size": 7.5}}}, {"quantity": "the electron barrier at the top electrode, with the polarisation pointing away from it, with HSE06's band edges, in eV", "methods_and_checks": ["Each is a shorted, periodic stack at 0 K, relaxed in r²SCAN+rVV10 in VASP from one domain, with interfaces that the learned potential PET-MAD proposed. The other methods are single points on that structure. The electrodes are strained onto the film, by amounts and in cells that can differ between members. An alloy is one ordered arrangement. A stack with an electrode of pure Fe, Co or Ni has collinear spin, and any other has no spin, even if it's magnetic. A barrier is the distance from the Fermi level to the film's band edge, extrapolated to its outermost cations along the straight line of the electrostatic potential at its middle's atoms, whose slope is the field. In a polar (001) fluorite that line is fitted with a tail from each face, which falls to 31% a plane, so its field is the one that the middle would have without the faces' distortions. The values with HSE06's edges are r²SCAN+rVV10's, moved by HSE06's shift of the edge in the film's bulk, so for one bulk their changes are r²SCAN+rVV10's own. These ideal interfaces miss our marks against measured ones, which are rough, oxidised and full of defects. Our 52 barriers with HSE06's edges are a mean of 0.6 eV (28%) off, counting three that we couldn't calculate as wholly wrong, and their changes between electrodes 0.47 eV (94%), with 71% of signs right. In GaN the Fermi level always came out too near the valence band, by up to 1.2 eV. In our own tests, HSE06 in the whole stack differed from its edges alone by a mean of 0.15 eV, and by up to 0.7 (25%). An electrode twice as thick moved two stacks' barriers by up to 0.07 eV (3%), and Quantum ESPRESSO matched VASP's PBEsol barriers to a mean of 0.01 eV (under 1%). Faces of nearly the same energy can have very different barriers, and the search can miss a lower one. Between HfO₂, Hf₀.₅Zr₀.₅O₂ and ZrO₂ on one electrode, beyond the usual shift between those films, 30% of the barriers differed by over 0.25 eV (14% of their mean), and the worst by 2.5 eV, which can reverse the change on switching. So such a difference may come from the face that was found, and not from the film or electrode."], "members": [{"member": "(001), 8 cation planes thick", "note": "Its cell has 26 Å², with an electrode strained by up to 5%.", "HSE06's edges on r²SCAN+rVV10's line-up": 1.97}, {"member": "(111), 6 cation planes thick", "note": "Its cell has 45 Å², with an electrode strained by up to 2%.", "HSE06's edges on r²SCAN+rVV10's line-up": 2.07}]}, {"quantity": "the electron barrier at the top electrode, with the polarisation pointing away from it, in eV", "methods_and_checks": ["Each is a shorted, periodic stack at 0 K, relaxed in r²SCAN+rVV10 in VASP from one domain, with interfaces that the learned potential PET-MAD proposed. The other methods are single points on that structure. The electrodes are strained onto the film, by amounts and in cells that can differ between members. An alloy is one ordered arrangement. A stack with an electrode of pure Fe, Co or Ni has collinear spin, and any other has no spin, even if it's magnetic. A barrier is the distance from the Fermi level to the film's band edge, extrapolated to its outermost cations along the straight line of the electrostatic potential at its middle's atoms, whose slope is the field. In a polar (001) fluorite that line is fitted with a tail from each face, which falls to 31% a plane, so its field is the one that the middle would have without the faces' distortions. These ideal interfaces miss our marks against measured ones, which are rough, oxidised and full of defects. Our 52 barriers with HSE06's edges are a mean of 0.6 eV (28%) off, counting three that we couldn't calculate as wholly wrong, and their changes between electrodes 0.47 eV (94%), with 71% of signs right. In GaN the Fermi level always came out too near the valence band, by up to 1.2 eV. In our own tests, HSE06 in the whole stack differed from its edges alone by a mean of 0.15 eV, and by up to 0.7 (25%). An electrode twice as thick moved two stacks' barriers by up to 0.07 eV (3%), and Quantum ESPRESSO matched VASP's PBEsol barriers to a mean of 0.01 eV (under 1%). Faces of nearly the same energy can have very different barriers, and the search can miss a lower one. Between HfO₂, Hf₀.₅Zr₀.₅O₂ and ZrO₂ on one electrode, beyond the usual shift between those films, 30% of the barriers differed by over 0.25 eV (14% of their mean), and the worst by 2.5 eV, which can reverse the change on switching. So such a difference may come from the face that was found, and not from the film or electrode."], "members": [{"member": "(001), 8 cation planes thick", "note": "Its cell has 26 Å², with an electrode strained by up to 5%.", "r²SCAN+rVV10": 1.55, "PBEsol": 1.31, "LDA": 1.27, "RPBE": 1.36, "TASK": 1.85}, {"member": "(111), 6 cation planes thick", "note": "Its cell has 45 Å², with an electrode strained by up to 2%.", "r²SCAN+rVV10": 1.64, "PBEsol": 1.4, "LDA": 1.35, "RPBE": 1.47, "TASK": 1.98}], "agreement": {"margin": 0.05, "all methods": {"on_each_member's_sign": {"agree": 2, "disagree": 0}, "on_each_pair's_order": {"disagree": 0}}, "PBEsol against r²SCAN+rVV10": {"on_each_member's_sign": {"agree": 2, "disagree": 0}, "on_each_pair's_order": {"disagree": 0}, "mean_difference": -0.24, "mean_absolute_difference_as_percent_of_the_mean_size": 15.0, "mean_absolute_difference_in_changes_between_members_as_percent_of_their_mean_size": 0.0}, "LDA against r²SCAN+rVV10": {"on_each_member's_sign": {"agree": 2, "disagree": 0}, "on_each_pair's_order": {"disagree": 0}, "mean_difference": -0.285, "mean_absolute_difference_as_percent_of_the_mean_size": 17.9, "mean_absolute_difference_in_changes_between_members_as_percent_of_their_mean_size": 11.1}, "RPBE against r²SCAN+rVV10": {"on_each_member's_sign": {"agree": 2, "disagree": 0}, "on_each_pair's_order": {"disagree": 0}, "mean_difference": -0.18, "mean_absolute_difference_as_percent_of_the_mean_size": 11.3, "mean_absolute_difference_in_changes_between_members_as_percent_of_their_mean_size": 22.2}, "TASK against r²SCAN+rVV10": {"on_each_member's_sign": {"agree": 2, "disagree": 0}, "on_each_pair's_order": {"disagree": 0}, "mean_difference": 0.32, "mean_absolute_difference_as_percent_of_the_mean_size": 20.1, "mean_absolute_difference_in_changes_between_members_as_percent_of_their_mean_size": 44.4}}}, {"quantity": "the upward polarisation in the film's middle, as a share of the bulk's at the same strain, after relaxing from the upward state", "methods_and_checks": ["Each is a shorted, periodic stack at 0 K, relaxed in r²SCAN+rVV10 in VASP from one domain, with interfaces that the learned potential PET-MAD proposed. The other methods are single points on that structure. The electrodes are strained onto the film, by amounts and in cells that can differ between members. An alloy is one ordered arrangement. A stack with an electrode of pure Fe, Co or Ni has collinear spin, and any other has no spin, even if it's magnetic. The barriers' changes on switching also miss our mark. Eight are a mean of 0.7 eV (130%) from measured ones, which is worse than guessing no change. SrRuO₃'s screening length on BaTiO₃ is 2.1 and 3.4 times two measured ones. An electrode twice as thick moved two stacks' changes by 0.05 eV (14 and 10%). Faces of nearly the same energy can have very different barriers, and the search can miss a lower one. Between HfO₂, Hf₀.₅Zr₀.₅O₂ and ZrO₂ on one electrode, beyond the usual shift between those films, 30% of the barriers differed by over 0.25 eV (14% of their mean), and the worst by 2.5 eV, which can reverse the change on switching. So such a difference may come from the face that was found, and not from the film or electrode."], "members": [{"member": "(001), 8 cation planes thick", "note": "Its cell has 26 Å², with an electrode strained by up to 5%.", "r²SCAN+rVV10": 1.12}, {"member": "(111), 6 cation planes thick", "note": "Its cell has 45 Å², with an electrode strained by up to 2%.", "r²SCAN+rVV10": 1.07}]}, {"quantity": "the top electrode's electron barrier with the polarisation pointing away from it, less that with it pointing towards it, in eV", "methods_and_checks": ["Each is a shorted, periodic stack at 0 K, relaxed in r²SCAN+rVV10 in VASP from one domain, with interfaces that the learned potential PET-MAD proposed. The other methods are single points on that structure. The electrodes are strained onto the film, by amounts and in cells that can differ between members. An alloy is one ordered arrangement. A stack with an electrode of pure Fe, Co or Ni has collinear spin, and any other has no spin, even if it's magnetic. A barrier is the distance from the Fermi level to the film's band edge, extrapolated to its outermost cations along the straight line of the electrostatic potential at its middle's atoms, whose slope is the field. In a polar (001) fluorite that line is fitted with a tail from each face, which falls to 31% a plane, so its field is the one that the middle would have without the faces' distortions. A cubic electrode on a perovskite starts from one registry in both polarities, and otherwise each polarity has its own lowest interfaces. A change in their bonding can outweigh the imperfect screening, and reverse the sign. The barriers' changes on switching also miss our mark. Eight are a mean of 0.7 eV (130%) from measured ones, which is worse than guessing no change. SrRuO₃'s screening length on BaTiO₃ is 2.1 and 3.4 times two measured ones. An electrode twice as thick moved two stacks' changes by 0.05 eV (14 and 10%). Faces of nearly the same energy can have very different barriers, and the search can miss a lower one. Between HfO₂, Hf₀.₅Zr₀.₅O₂ and ZrO₂ on one electrode, beyond the usual shift between those films, 30% of the barriers differed by over 0.25 eV (14% of their mean), and the worst by 2.5 eV, which can reverse the change on switching. So such a difference may come from the face that was found, and not from the film or electrode."], "members": [{"member": "(001), 8 cation planes thick", "note": "Its cell has 26 Å², with an electrode strained by up to 5%."}, {"member": "(111), 6 cation planes thick", "note": "Its cell has 45 Å², with an electrode strained by up to 2%.", "r²SCAN+rVV10": -0.15, "PBEsol": -0.14, "LDA": -0.14, "RPBE": -0.15, "TASK": -0.14}]}, {"quantity": "the top electrode's effective screening length, in Å", "methods_and_checks": ["Each is a shorted, periodic stack at 0 K, relaxed in r²SCAN+rVV10 in VASP from one domain, with interfaces that the learned potential PET-MAD proposed. The other methods are single points on that structure. The electrodes are strained onto the film, by amounts and in cells that can differ between members. An alloy is one ordered arrangement. A stack with an electrode of pure Fe, Co or Ni has collinear spin, and any other has no spin, even if it's magnetic. A barrier is the distance from the Fermi level to the film's band edge, extrapolated to its outermost cations along the straight line of the electrostatic potential at its middle's atoms, whose slope is the field. In a polar (001) fluorite that line is fitted with a tail from each face, which falls to 31% a plane, so its field is the one that the middle would have without the faces' distortions. The effective screening length is ε₀ times the barrier's change on switching, over the displacement field's. A cubic electrode on a perovskite starts from one registry in both polarities, and otherwise each polarity has its own lowest interfaces. A change in their bonding can outweigh the imperfect screening, and reverse the sign. The barriers' changes on switching also miss our mark. Eight are a mean of 0.7 eV (130%) from measured ones, which is worse than guessing no change. SrRuO₃'s screening length on BaTiO₃ is 2.1 and 3.4 times two measured ones. An electrode twice as thick moved two stacks' changes by 0.05 eV (14 and 10%). Faces of nearly the same energy can have very different barriers, and the search can miss a lower one. Between HfO₂, Hf₀.₅Zr₀.₅O₂ and ZrO₂ on one electrode, beyond the usual shift between those films, 30% of the barriers differed by over 0.25 eV (14% of their mean), and the worst by 2.5 eV, which can reverse the change on switching. So such a difference may come from the face that was found, and not from the film or electrode."], "members": [{"member": "(001), 8 cation planes thick", "note": "Its cell has 26 Å², with an electrode strained by up to 5%."}, {"member": "(111), 6 cation planes thick", "note": "Its cell has 45 Å², with an electrode strained by up to 2%.", "r²SCAN+rVV10": -0.02}]}, {"quantity": "the field along the polarisation, in MV/cm", "methods_and_checks": ["Each is a shorted, periodic stack at 0 K, relaxed in r²SCAN+rVV10 in VASP from one domain, with interfaces that the learned potential PET-MAD proposed. The other methods are single points on that structure. The electrodes are strained onto the film, by amounts and in cells that can differ between members. An alloy is one ordered arrangement. A stack with an electrode of pure Fe, Co or Ni has collinear spin, and any other has no spin, even if it's magnetic. A barrier is the distance from the Fermi level to the film's band edge, extrapolated to its outermost cations along the straight line of the electrostatic potential at its middle's atoms, whose slope is the field. In a polar (001) fluorite that line is fitted with a tail from each face, which falls to 31% a plane, so its field is the one that the middle would have without the faces' distortions. A cubic electrode on a perovskite starts from one registry in both polarities, and otherwise each polarity has its own lowest interfaces. A change in their bonding can outweigh the imperfect screening, and reverse the sign. The barriers' changes on switching also miss our mark. Eight are a mean of 0.7 eV (130%) from measured ones, which is worse than guessing no change. SrRuO₃'s screening length on BaTiO₃ is 2.1 and 3.4 times two measured ones. An electrode twice as thick moved two stacks' changes by 0.05 eV (14 and 10%). Faces of nearly the same energy can have very different barriers, and the search can miss a lower one. Between HfO₂, Hf₀.₅Zr₀.₅O₂ and ZrO₂ on one electrode, beyond the usual shift between those films, 30% of the barriers differed by over 0.25 eV (14% of their mean), and the worst by 2.5 eV, which can reverse the change on switching. So such a difference may come from the face that was found, and not from the film or electrode."], "members": [{"member": "(001), 8 cation planes thick", "note": "Its cell has 26 Å², with an electrode strained by up to 5%."}, {"member": "(111), 6 cation planes thick", "note": "Its cell has 45 Å², with an electrode strained by up to 2%.", "r²SCAN+rVV10": 1.05, "PBEsol": 0.97, "TASK": 0.98}]}]}